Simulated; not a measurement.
{"formula": "(O2)Sb(Cl2)F6", "space_group": "P-1", "property": "band gap and magnetic moments under pressure", "method": {"name": "r²SCAN+rVV10, from cells of slightly less and more volume with the shape and atoms relaxed, at 0 K", "program": "dft", "known_error": "In our tests of r²SCAN on nine mostly stiff crystals without moments, the gap's dE/d ln V was on average 1.0 eV from the measured one and its dE/dP 7 meV per GPa, though a soft crystal's error per GPa can be many times that, and those tests say nothing of a magnet's slopes."}, "notes": ["The slopes leave out spin–orbit coupling, which can change them.", "The remaining notes are on the crystal's structure and ground state.", "Where the moments lie on non-metals, the gap in r²SCAN+rVV10 can be far narrower than a hybrid functional's.", "r²SCAN+rVV10 can choose the wrong magnetic order, or give one to a crystal that really has none."], "caution": "The crystal's structure or ground state is in some doubt; see the notes after the results.", "structure": {"cell": {"a": 5.139, "b": 6.471, "c": 11.25, "alpha": 74.79, "beta": 80.46, "gamma": 82.63}, "sites": [["Sb", "1a", 0, 0, 0], ["Sb", "1g", 0, 0.5, 0.5], ["Cl", "2i", 0.3725, 0.2993, 0.175], ["Cl", "2i", 0.3888, 0.5403, 0.775], ["O", "2i", 0.2873, 0.9063, 0.6403], ["O", "2i", 0.4313, -0.002, 0.6739], ["F", "2i", 0.0749, 0.0459, 0.1513], ["F", "2i", 0.0754, 0.3951, 0.6668], ["F", "2i", 0.1616, 0.7161, 0.0389], ["F", "2i", 0.2079, 0.2606, 0.4558], ["F", "2i", 0.296, 0.6624, 0.4584], ["F", "2i", 0.3244, 0.1026, 0.9145]], "relaxed_in": "r²SCAN+rVV10", "starting_structure": "a calculated one from the Materials Cloud three-dimensional crystals database, as copied in the data set Massive Atomic Diversity"}, "values": {"gap_slope_with_pressure_meV_per_GPa": null, "gap_slope_with_log_volume_eV": null, "least_direct_gap_slope_with_log_volume_eV": null, "log_moment_slope_with_log_volume": null, "hydrostatic_bulk_modulus_GPa": null}, "ground_state": {"method": "r²SCAN+rVV10", "program": "dft", "energy_above_hull_meV_per_atom": 0, "band_gap_eV": 1.08, "band_gap_with_spin_orbit_eV": 1.08, "magnetic_order": "antiferromagnetic", "kind_of_order_is_decided_in_this_method": false}, "notes_on_the_results": {"notes": ["Under pressure the structure rearranges, with atoms moving by up to 0.13 Å, so the numbers that follow may be far off, and don't count as results. With 2% less and more volume (steps of 0.02 in ln V), and the shape and atoms relaxed, in the same magnetic order, the pressure changes by +0.19 and −0.26 GPa, which is a bulk modulus of 11.4 GPa. Each 1% of volume changes a by 0.32%, b by −0.55% and c by 1.00%, and the angles too. The r²SCAN+rVV10 gap changes by +23 meV when squeezed and by −23 meV when stretched, so dE/d ln V is −1.14 eV and dE/dP is 99.9 meV per GPa. The least direct gap changes by +28 meV when squeezed and by −29 meV when stretched, so its dE/d ln V is −1.41 eV and its dE/dP is 123.5 meV per GPa. The integral of the spin density's size, which is 0.15 μB per atom, changes by −0.52% when squeezed and by +0.68% when stretched, so d ln m/d ln V is 0.30.", "The remaining notes are on the crystal's structure and ground state.", "The magnetic order is undecided, since the lowest states are too close to rank with confidence."]}, "run_times": {"this_property": ["r²SCAN+rVV10 relaxation in a fixed cell, 11 runs (22 atoms, 120 k-points, spin-polarised): from 3.3 min (4 steps) to 5.4 min (7 steps) on 16 vCPUs (Intel Xeon), summing to 46 min.", "r²SCAN+rVV10 single point with band energies, 3 runs (22 atoms, 120 k-points, bands at 36 k-points, spin-polarised): 53 to 91 s each on 16 vCPUs (Intel Xeon), summing to 3.6 min.", "Together these used 13 vCPU-hours."]}}